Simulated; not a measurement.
{"formula": "Y3Rh2AgIn3", "space_group": "P-62m", "property": "plasma frequency and Fermi velocity", "method": {"name": "r²SCAN", "program": "The DFT code and BoltzTraP2 26.3.1", "known_error": "In our tests on 28 metals, its plasma frequencies missed the measured ones by 13% in the median and were mostly too high, most of all in the magnets Fe and FeSn, at 1.7 and 2.6 times the measured."}, "notes": ["BoltzTraP2 interpolated the bands from 594 irreducible k-points. The sums over the Fermi surface are at 300 K, without spin–orbit coupling. The plasma frequency is Drude's, unscreened. All electrons are taken to have one mean free path λ, which isn't calculated. Correlations that make electrons heavier are left out."], "values": {"plasma_frequency_eV": 4.07, "rms_fermi_velocity_1e5_m_per_s": 4.89, "resistivity_times_mean_free_path_1e-16_ohm_m2": 15.9, "lowest_plasma_frequency_eV": 3.45, "highest_plasma_frequency_eV": 5.09, "resistivity_times_mean_free_path_along_best_axis_1e-16_ohm_m2": 11.7, "resistivity_times_mean_free_path_along_worst_axis_1e-16_ohm_m2": 19.3}, "structure": {"cell": {"a": 7.674, "c": 3.837}, "sites": [["Y", "3f", 0.4119, 0, 0], ["Rh", "2d", "1/3", "2/3", 0.5], ["Ag", "1a", 0, 0, 0], ["In", "3g", 0.7323, 0, 0.5]], "relaxed_in": "r²SCAN", "starting_structure": "a calculated one from the Open Quantum Materials Database"}, "ground_state": {"method": "r²SCAN", "program": "dft", "energy_above_hull_meV_per_atom": 13, "magnetic_order": "none"}, "notes_on_the_results": {"notes": ["The plasma frequency is 3.45 eV in the ab plane and 5.09 along c, with a root mean square of 4.07. On their own k-mesh, these sums have 0.58 states per eV and atom at the Fermi level.", "The resistivity times λ is 19.3 × 10⁻¹⁶ Ω m² in the ab plane and 11.7 along c, with a harmonic mean of 15.9."]}, "run_times": {"this_property": ["r²SCAN single point with band energies, 2 runs (9 atoms, 250 k-points): 19 s (bands at 49 k-points) and 31 s (bands at 108 k-points) on 4 vCPUs (AMD EPYC).", "r²SCAN single point with band energies, 5 runs (9 atoms, 250 k-points): from 14 s (bands at 247 k-points) to 28 s (bands at 594 k-points) on 16 vCPUs (AMD EPYC), summing to 1.9 min.", "BoltzTraP2, band interpolation and Boltzmann transport, 4 runs (9 atoms, 6 bands): from 5 s (49 irreducible k-points) to 7 s (594 irreducible k-points) on 4 vCPUs (AMD EPYC), summing to 24 s.", "Together these used 35 vCPU-minutes."]}}